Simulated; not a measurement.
{"formula": "Cs2Co2PtSe4", "space_group": "Fmmm", "property": "refractive index and optical absorption", "method": {"name": "r²SCAN+rVV10 by independent particles, moved to HSE06's gap, without excitons, local fields, phonons or spin–orbit coupling", "program": "dft", "known_error": "We have no test on magnets, and in our tests on 54 other crystals with direct gaps over 1.2 eV, it missed the refractive index measured below the gap by 3% on average."}, "notes": ["HSE06 can open a false gap in a magnetic chalcogenide, pnictide or intermetallic compound of V, Cr, Fe, Co or Ni that is really a metal, or make a real gap far too wide: in one of our tests three times the measured one.", "The onsets share the error of HSE06's gap. In our tests on 44 magnetic insulators of 3d metals, HSE06 missed the measured gap, mostly an edge of absorption, by 0.7 eV on average, and was usually too wide.", "Coordinates of k are in the reciprocal axes of the conventional cell.", "The remaining notes are on the crystal's structure and ground state.", "r²SCAN's large moments can open a gap in a chalcogenide or pnictide of Fe, Co or Ni that is really a metal, as FeSe is, though a real gap may also be over twice as wide.", "r²SCAN+rVV10 can choose the wrong magnetic order, or give one to a crystal that really has none."], "caution": "Some of these results are doubtful; see the notes after them.", "structure": {"cell": {"a": 6.207, "b": 10.809, "c": 14.385}, "sites": [["Cs", "8i", 0, 0, 0.3403], ["Co", "8e", 0.25, 0.25, 0], ["Pt", "4a", 0, 0, 0], ["Se", "16m", 0, 0.1745, 0.1105]], "relaxed_in": "r²SCAN+rVV10", "starting_structure": "a calculated one, made by putting other elements into a structure from the Materials Project or the Crystallography Open Database and relaxing it with the learned potential PET-OMat"}, "values": {"refractive_index_at_long_wavelengths": 2.57, "electronic_permittivity": 6.59, "refractive_index_at_589_nm": 2.99, "refractive_index_at_589_nm_by_polarisation": {"along a": 3.23, "along b": 3.07, "along c": 2.65}, "birefringence_at_long_wavelengths": 0.226, "birefringence_at_589_nm": 0.58, "abbe_number": null, "onset_of_direct_absorption_at_1_per_μm_eV": 1.97, "onset_above_band_gap_eV": 0.18, "onset_of_direct_absorption_at_10_per_μm_eV": 2.45, "direct_absorption_at_589_nm_per_μm": 2.3, "efficiency_of_an_ideal_solar_cell_0.5_μm_thick_by_direct_absorption_percent": 19.5}, "ground_state": {"method": "r²SCAN+rVV10", "program": "dft", "energy_above_hull_meV_per_atom": 58, "magnetic_order": "antiferromagnetic"}, "notes_on_the_results": {"notes": ["Every transition is moved up by 1.23 eV, which makes the least direct gap 1.95 eV, as in HSE06. The band gap in HSE06 is 1.80 eV, and without phonons nothing is absorbed between the two.", "The transition across r²SCAN+rVV10's least direct gap, at a point near k = (0.41, 0.42, 1), is weak: its Kane energy 2|p|²/m is 0.02 eV, as a mean over polarisations (0.00 along a, 0.00 along b and 0.05 along c). The first transition at that point whose mean Kane energy is 1 eV or more lies 2.85 eV higher.", "Some polarisation reaches 1 per μm at 1.95 eV, and at 2.41 eV all of them do, a spread of 0.46 eV. By axis, it is first reached at 2.40 eV along a, 2.41 eV along b and 1.95 eV along c.", "Up to 9 eV, the mean ε₂, smoothed by 0.1 eV, has 5 peaks, of which the lowest in energy and the most prominent are 7.2 at 2.6 eV, 4.8 at 3.5 eV, 6.2 at 4.4 eV and 5.7 at 6.5 eV.", "Light of 589 nm lies above the direct gap, so the index there is the real part of a complex one, which we haven't tested and which can change fast with the wavelength. The mean index rises by 0.1576 from 656 to 486 nm, for an Abbe number of 12.6, which doesn't count, since the crystal absorbs at or near those wavelengths.", "Sunlight (AM1.5G) offers 19.8 mA/cm² above the band gap of 1.80 eV, of which a film 500 nm thick on a mirror, with no reflection at its front, absorbs 14.3 by direct transitions. With only the radiative loss of a perfect absorber with that gap, a film's efficiency would be 19.5%. That is as uncertain as the absorption near the edge.", "The shift exceeds the gap that it corrects, so the strength of the absorption near the edge is uncertain. Where that absorption is strong, the index is uncertain too, even at long wavelengths. In a magnet one shift for all transitions is crude, and those within an ion's own shell, which colour many such crystals, are missing. If p, d or f levels of Pt form a band edge, spin–orbit coupling mixes them, which can brighten a weak or forbidden transition, though not one that parity forbids, and can shrink the spread between polarisations."]}, "run_times": {"this_property": ["HSE06 single point with band energies (9 atoms, 45 k-points, bands at 8 k-points, spin-polarised): 93 s on 16 vCPUs (Intel Xeon).", "r²SCAN+rVV10 single point with independent-particle optics (9 atoms, 192 k-points, 48-point k-mesh for the optics, 126 bands, k·p interpolation between the k-points, spin-polarised): 71 s on 16 vCPUs (Intel Xeon).", "r²SCAN+rVV10 single point with independent-particle optics (9 atoms, 192 k-points, 1 k-point for the optics, 30 empty bands, spin-polarised): 90 s on 16 vCPUs (Intel Xeon).", "Together these used 68 vCPU-minutes."]}}